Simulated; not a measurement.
{"formula": "C4H2N2O2STl2", "space_group": "P2_1/c", "property": "band gap", "method": {"name": "HSE06, without phonons or spin–orbit coupling, but for the values that name the coupling", "program": "dft", "known_error": "In our tests on 150 semiconductors to which it gave 1 to 4 eV, HSE06 missed the measured gap by 0.3 eV on average, and was up to about 1 eV too narrow in ionic ones."}, "notes": ["The change that spin–orbit coupling makes to the gap is from HSE06 made self-consistent with it.", "HSE06's band edges weren't searched for again with the coupling, so its gap with that may really be narrower.", "In our tests on 16 gaps under 4 eV, HSE06 with the coupling was 0.2 eV narrower than measured on average, and it can be 1 eV narrower in an ionic crystal.", "Coordinates of k are in the reciprocal axes of the conventional cell."], "caution": "The crystal's structure or ground state is in some doubt; see the notes after the results.", "structure": {"cell": {"a": 3.756, "b": 12.748, "c": 15.081, "beta": 98.45}, "sites": [["Tl", "4e", 0.0665, 0.1721, 0.0581], ["Tl", "4e", 0.0719, 0.0971, 0.3996], ["C", "4e", 0.4115, 0.5241, 0.2961], ["C", "4e", 0.4342, 0.0515, 0.8644], ["C", "4e", 0.4466, 0.6033, 0.8044], ["C", "4e", 0.4854, 0.6561, 0.6527], ["O", "4e", 0.3262, 0.6198, 0.3072], ["O", "4e", 0.4578, 0.7305, 0.5966], ["N", "4e", 0.4328, 0.6786, 0.7402], ["N", "4e", 0.4844, 0.0042, 0.7123], ["H", "4e", 0.3872, 0.7556, 0.7566], ["H", "4e", 0.3753, 0.0306, 0.9302], ["S", "4e", 0.3775, 0.638, 0.9113]], "relaxed_in": "r²SCAN+rVV10", "starting_structure": "a measured one from the Crystallography Open Database"}, "values": {"band_gap_eV": 3.21, "gap_type": "indirect", "valence_top_at": "zone-boundary point k = (0, 0.5, 0)", "conduction_bottom_at": "zone-boundary point k = (0.5, 0, 0)", "least_direct_gap_eV": 3.36, "least_direct_gap_at": "zone-boundary point k = (0.5, 0, 0)", "band_gap_with_spin_orbit_eV": 3.08, "least_direct_gap_with_spin_orbit_eV": 3.22}, "ground_state": {"method": "r²SCAN+rVV10", "program": "dft", "energy_above_hull_meV_per_atom": 117, "band_gap_eV": 2.59, "band_gap_with_spin_orbit_eV": 2.47, "magnetic_order": "none"}, "notes_on_the_results": {"notes": ["The remaining notes are on the crystal's structure and ground state.", "The ground state's band edges weren't searched for again with spin–orbit coupling, so its gap with that may be too wide."]}, "run_times": {"this_property": ["HSE06 single point with band energies (52 atoms, 12 k-points, bands at 5 k-points): 34 s on 32 vCPUs (AMD EPYC).", "HSE06 single point with band energies (52 atoms, 6 k-points, bands at 3 k-points): 29 s on 16 vCPUs (Intel Xeon).", "HSE06+SOC single point with band energies (52 atoms, 6 k-points, bands at 3 k-points): 1.7 min on 32 vCPUs (AMD EPYC).", "Together these used 81 vCPU-minutes."]}}